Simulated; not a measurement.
{"series": "Guests making the same hops into vacancies of amorphous W₂N, in which only the guest changes", "guest": "Ti", "host": "amorphous W₂N", "what": "One Ti atom on a site of W, hopping into a vacancy of that site's element beside it. A real glass needn't diffuse by vacancies, which can close up, above all when it's warm.", "method": "Plane-wave PAW DFT in our DFT code, in neutral cells at the host's own lattice, with a Gaussian smearing of 0.1 eV and no vibrational terms. r²SCAN relaxed the atoms to about 0.025 eV/Å, and ran climbing-image elastic bands to 0.06, at the one k-point (¼, ¼, ¼) and without the program's default test that a top has only one unstable direction. Its energies are single points with a search for lower electronic states, on a shifted 2×2×2 mesh, with a smooth cutoff centred on 510 eV, and are extrapolated to no smearing. PBEsol and RPBE have the same structures, scaled to the host's volume in that functional, with no relaxation or search of their own, so a very low barrier can come out negative. They start from r²SCAN's state, or for a foreign guest from V to Ni afresh, with a moment on it.", "search": "The learned potential PET-MAD-S 1.6 tried 24 random vacancies, each with up to three of its nearest like atoms. 23 stayed open at both ends of a hop with a barrier, and each took its easiest such hop. r²SCAN ran 12 of them for the host's own atom, and these are among those that it confirmed. So they aren't a fair sample of all its sites, and probably favour that atom over a guest. A guest starts from that atom's band. The potential also relaxed three bowed paths for it, and r²SCAN ran the lowest that went another way, if that was about as low. Other neighbours' hops, and the vacancy's way back round the guest, weren't tried.", "definitions": "The substitution energy is that of exchanging a host atom for the guest, with both elements as reservoirs. It and the binding count from any lower state to which the host relaxed once its atom was put back (host_settled_by_eV). A vacancy's formation energy is against its own element too. The binding is positive where the guest makes the vacancy cheaper to form. The barrier is the path's top over its start. The activation over the host's own atom is the guest's barrier, less that atom's on the same hop and less the binding. An element's reference is its crystal, relaxed in each functional: hexagonal close-packed Ti; body-centred cubic W. A rate is (kT/h) exp(−barrier/kT), with that prefactor assumed, for a guest that is already at the start. It ignores the hop back, and so is no rate of diffusion. Neighbours lie within 0.45 Å of the sum of the two covalent radii. Charges and volumes are Bader's, and are null where the program warned of unstable basins at or beside the guest, and for Be, whose charges proved erratic. Moments are Hirshfeld's, and in a host that is otherwise no magnet a small one on the cell alone may be an artefact. atoms_near lists those within 3.6 Å of the guest, by their x, y and z from it in Å. band is at the one k-point, and gives each image's distance of the guest from its start in Å, and its energy in eV. Of the other bands, an unfinished one was usually stopped as too high, so its top is no saddle, and one to no well ends under 0.05 eV below its top. band's_warnings are the program's own codes. estimated_change_at_a_relaxed_volume_eV comes from the pressures and the bulk modulus, and isn't included in any value.", "lab_check": "This sort of host hasn't been checked. In metallic glasses, changes between guests in the main method's mean activation over the host's own atom missed those in measured activation energies of diffusion by 105% of their size.", "known_errors": "Sites differ, and one guest's barriers in one host scatter by a median 60% of their mean. A missed path leaves a barrier too high. Twice as many bowed paths from another seed moved 48 barriers by a mean of 0.000 eV (0.0% of their mean size). Going from the one k-point to the mesh moved 1309 barriers of voids and vacancies by a mean of 0.05 eV (5% of their mean size), and a 3×3×3 mesh then moved 16 voids' barriers by a mean of 0.02 eV (1% of their mean size). VASP's r²SCAN, on the same structures, differed from 23 barriers by a mean of 0.005 eV (0.5% of their mean size). The test of a top's order left 13 voids' barriers unchanged, 12 of them in metallic glasses. Three more, in trial cells of nitrides, gave no comparison, as the repeat found a lower start. No larger cell was tried.", "the_host": {"cells": "3 periodic cells with no surface, chosen from four or five for a low energy and no strong Bragg peak, though so small a cell can be partly ordered or demixed. Learned potentials quenched them from the melt (PET-MAD-S 1.6 at about 300 K/ps), with springs to keep hot anions from pairing. The learned PET-MAD-S 1.6 annealed each briefly and kept whichever of 520 or more local disturbances, swaps of unlike atoms among them, lowered it, and r²SCAN relaxed it to about zero stress. Such a glass can still settle further, and a deposited film can be more porous, less pure or crystalline.", "atoms_in_a_cell": {"N": 36, "W": 72}, "in_r²SCAN_without_spin": {"density_g_cm3": 16.05, "one_cell's_rough_bulk_modulus_GPa": 280, "states_at_the_Fermi_level_per_eV_and_atom": 0.44, "mean_Bader_charges_e": {"N": -1.51, "W": 0.76}}}, "over_the_hops": {"on_W_sites": {"substitution_energy_eV": {"count": 4, "mean": {"r²SCAN": -1.14, "PBEsol": -1.05, "RPBE": -1.02}, "r²SCAN's_range": [-1.86, -0.68], "r²SCAN's_standard_error": 0.28, "methods'_agreement_beyond_0.05_eV": {"on_each_member's_sign": {"agree": 4, "disagree": 0}, "on_each_pair's_order": {"agree": 5, "disagree": 0, "too_close_to_tell": 1}}}, "binding_to_the_vacancy_eV": {"count": 3, "mean": {"r²SCAN": 0.03, "PBEsol": 0.05, "RPBE": 0.05}, "r²SCAN's_range": [-0.12, 0.22], "r²SCAN's_standard_error": 0.1, "methods'_agreement_beyond_0.05_eV": {"on_each_member's_sign": {"agree": 2, "disagree": 0, "too_close_to_tell": 1}, "on_each_pair's_order": {"agree": 3, "disagree": 0}}}, "barrier_eV": {"count": 4, "mean": {"r²SCAN": 0.81, "PBEsol": 0.84, "RPBE": 0.81}, "r²SCAN's_range": [0.31, 1.41], "r²SCAN's_standard_error": 0.23, "methods'_agreement_beyond_0.05_eV": {"on_each_member's_sign": {"agree": 4, "disagree": 0}, "on_each_pair's_order": {"agree": 6, "disagree": 0}}}, "activation_over_the_host's_own_atom_eV": {"count": 3, "mean": {"r²SCAN": -0.99, "PBEsol": -0.89, "RPBE": -0.94}, "r²SCAN's_range": [-1.21, -0.87], "r²SCAN's_standard_error": 0.11, "methods'_agreement_beyond_0.05_eV": {"on_each_member's_sign": {"agree": 3, "disagree": 0}, "on_each_pair's_order": {"agree": 2, "disagree": 0, "too_close_to_tell": 1}}}}}, "hops": [{"hop": 1, "cell": 1, "between_sites_of": "W", "barrier_eV": {"r²SCAN": 0.63, "PBEsol": 0.6, "RPBE": 0.65}, "end_over_start_eV": {"r²SCAN": 0.25, "PBEsol": 0.31, "RPBE": 0.33}, "substitution_energy_eV": {"r²SCAN": -1.35, "PBEsol": -1.24, "RPBE": -1.2}, "binding_to_the_vacancy_eV": {"r²SCAN": 0.22, "PBEsol": 0.25, "RPBE": 0.23}, "activation_over_the_host's_own_atom_eV": {"r²SCAN": -0.87, "PBEsol": -0.8, "RPBE": -0.81}, "barrier_of_the_host's_own_atom_eV": {"r²SCAN": 1.27, "PBEsol": 1.15, "RPBE": 1.23}, "vacancy's_formation_energy_with_no_guest_eV": {"r²SCAN": 0.19, "PBEsol": 0.34, "RPBE": 0.08}, "log10_of_the_hop's_rate_per_s": {"100 °C": {"r²SCAN": 4.4, "PBEsol": 4.8, "RPBE": 4.2, "spread": 0.6}, "400 °C": {"r²SCAN": 8.4, "PBEsol": 8.7, "RPBE": 8.3, "spread": 0.4}}, "in_r²SCAN": {"with_no_vacancy": {"distance_from_the_site_Å": 0.0, "neighbours": {"N": {"count": 2, "shortest_Å": 2.12, "mean_Å": 2.19}, "W": {"count": 13, "shortest_Å": 2.55, "mean_Å": 3.01}}, "charge_e": 1.28, "volume_Å³": 9.3, "moment_μB": 0.0}, "at_the_start": {"neighbours": {"N": {"count": 2, "shortest_Å": 2.11, "mean_Å": 2.16}, "W": {"count": 12, "shortest_Å": 2.63, "mean_Å": 3.06}}, "charge_e": 1.34, "volume_Å³": 10.5, "moment_μB": 0.0, "atoms_near": "N -0.47 1.00 1.79; N -0.54 -0.48 -2.09; W -1.96 1.08 -1.38; W 1.00 -1.81 -1.71; W 2.59 0.62 -0.62; W 0.35 -0.68 2.72; W 1.35 2.09 1.47; W 0.65 2.66 -1.02; W 1.59 -2.49 1.14; W -1.30 2.78 0.90; W -2.49 0.36 1.99; N -1.64 -1.42 2.45; W 1.03 0.63 -3.21; W -2.06 -1.91 -2.02; W 3.07 -0.39 1.69"}, "at_the_top": {"neighbours": {"N": {"count": 3, "shortest_Å": 2.17, "mean_Å": 2.32}, "W": {"count": 9, "shortest_Å": 2.66, "mean_Å": 2.99}}, "charge_e": 1.34, "volume_Å³": 11.1, "moment_μB": 0.0, "atoms_near": "N -0.71 -0.46 2.00; N 0.09 0.33 -2.28; N 0.22 1.97 1.51; W 1.24 0.34 2.33; W 1.73 -0.88 -1.98; W -1.79 1.35 1.66; W -1.24 1.91 -1.65; N -1.50 -2.27 -0.78; W -1.39 -1.15 -2.38; W 2.37 -1.61 0.86; W 0.45 -2.90 -0.88; W 0.13 -2.44 2.36; W 3.12 1.31 -0.79"}, "moving_most_across_the_top": "the guest", "at_the_end": {"neighbours": {"N": {"count": 2, "shortest_Å": 1.96, "mean_Å": 1.99}, "W": {"count": 9, "shortest_Å": 2.71, "mean_Å": 3.01}}, "charge_e": 1.43, "volume_Å³": 10.8, "moment_μB": 0.0}, "jump_Å": 2.13, "neighbours_left_behind": 8, "other_atoms_that_moved_over_1_Å": [], "band": [[0.0, 0.0], [0.3, 0.11], [0.7, 0.31], [1.1], [1.7, 0.1], [1.9, 0.23], [2.1, 0.14]], "band's_warnings": ["neb_end_point"], "moved_with_spin": false, "rise_in_the_cell's_pressure_from_start_to_top_GPa": -0.52, "estimated_change_at_a_relaxed_volume_eV": {"barrier": -0.04}}}, {"hop": 2, "cell": 1, "between_sites_of": "W", "barrier_eV": {"r²SCAN": 0.9, "PBEsol": 0.83, "RPBE": 0.81}, "end_over_start_eV": {"r²SCAN": 0.2, "PBEsol": 0.12, "RPBE": 0.2}, "substitution_energy_eV": {"r²SCAN": -0.69, "PBEsol": -0.65, "RPBE": -0.61}, "binding_to_the_vacancy_eV": {"r²SCAN": 0.0, "PBEsol": 0.0, "RPBE": -0.01}, "activation_over_the_host's_own_atom_eV": {"r²SCAN": -0.88, "PBEsol": -0.77, "RPBE": -0.8}, "barrier_of_the_host's_own_atom_eV": {"r²SCAN": 1.78, "PBEsol": 1.6, "RPBE": 1.62}, "vacancy's_formation_energy_with_no_guest_eV": {"r²SCAN": 1.09, "PBEsol": 1.42, "RPBE": 1.06}, "log10_of_the_hop's_rate_per_s": {"100 °C": {"r²SCAN": 0.7, "PBEsol": 1.7, "RPBE": 2.0, "spread": 1.3}, "400 °C": {"r²SCAN": 6.4, "PBEsol": 6.9, "RPBE": 7.1, "spread": 0.7}}, "in_r²SCAN": {"with_no_vacancy": {"distance_from_the_site_Å": 0.1, "neighbours": {"W": {"count": 13, "shortest_Å": 2.6, "mean_Å": 2.97}}, "charge_e": 1.25, "volume_Å³": 9.8, "moment_μB": 0.0}, "at_the_start": {"neighbours": {"W": {"count": 11, "shortest_Å": 2.53, "mean_Å": 2.93}}, "charge_e": 1.25, "volume_Å³": 10.8, "moment_μB": 0.0, "atoms_near": "W -1.70 1.44 1.20; W 1.99 -1.23 -1.17; W 0.83 1.14 -2.43; W -2.06 -1.58 1.19; W 2.47 0.19 1.56; W 0.79 -2.45 1.46; W -0.38 -0.34 2.98; W -0.27 -2.91 -0.96; W 0.22 3.06 -0.30; W 0.72 2.13 2.16; W -0.70 -0.91 -3.01; N 2.02 2.37 -1.06"}, "at_the_top": {"neighbours": {"N": {"count": 1, "shortest_Å": 2.74, "mean_Å": 2.74}, "W": {"count": 12, "shortest_Å": 2.53, "mean_Å": 3.07}}, "charge_e": 1.24, "volume_Å³": 11.1, "moment_μB": 0.0, "atoms_near": "W -0.26 1.14 2.24; W 0.55 -1.21 -2.15; W 2.20 0.88 -1.35; N -2.69 -0.11 -0.55; W -0.80 -1.77 2.15; W -1.73 -2.36 -0.35; N -1.36 2.34 -1.25; W -2.77 0.30 1.43; W -2.15 -0.66 -2.33; W 0.94 -3.11 -0.01; W 1.53 2.78 0.74; W -1.51 2.96 0.69; W 3.14 -1.37 -0.15; W -0.94 1.45 -3.06"}, "moving_most_across_the_top": "the guest", "at_the_end": {"neighbours": {"N": {"count": 2, "shortest_Å": 2.11, "mean_Å": 2.13}, "W": {"count": 12, "shortest_Å": 2.68, "mean_Å": 2.99}}, "charge_e": 1.4, "volume_Å³": 9.8, "moment_μB": 0.0}, "jump_Å": 2.5, "neighbours_left_behind": 6, "other_atoms_that_moved_over_1_Å": [], "band": [[0.0, 0.0], [0.4, 0.11], [0.8, 0.42], [1.2, 0.69], [1.7, 0.82], [2.1, 0.5], [2.5, 0.12]], "moved_with_spin": false, "rise_in_the_cell's_pressure_from_start_to_top_GPa": 0.06, "estimated_change_at_a_relaxed_volume_eV": {"barrier": 0.0}}}, {"hop": 3, "cell": 2, "between_sites_of": "W", "barrier_eV": {"r²SCAN": 1.41, "PBEsol": 1.59, "RPBE": 1.38}, "end_over_start_eV": {"r²SCAN": 0.15, "PBEsol": 0.31, "RPBE": 0.38}, "substitution_energy_eV": {"r²SCAN": -1.86, "PBEsol": -1.72, "RPBE": -1.69}, "binding_to_the_vacancy_eV": {"r²SCAN": -0.12, "PBEsol": -0.1, "RPBE": -0.09}, "activation_over_the_host's_own_atom_eV": {"r²SCAN": -1.21, "PBEsol": -1.11, "RPBE": -1.19}, "barrier_of_the_host's_own_atom_eV": {"r²SCAN": 2.74, "PBEsol": 2.79, "RPBE": 2.66}, "vacancy's_formation_energy_with_no_guest_eV": {"PBEsol": 0.62, "RPBE": 0.01}, "log10_of_the_hop's_rate_per_s": {"100 °C": {"r²SCAN": -6.2, "PBEsol": -8.5, "RPBE": -5.8, "spread": 2.7}, "400 °C": {"r²SCAN": 2.6, "PBEsol": 1.3, "RPBE": 2.8, "spread": 1.5}}, "in_r²SCAN": {"with_no_vacancy": {"distance_from_the_site_Å": 0.1, "neighbours": {"N": {"count": 2, "shortest_Å": 2.05, "mean_Å": 2.14}, "W": {"count": 12, "shortest_Å": 2.83, "mean_Å": 3.01}}, "charge_e": 1.41, "volume_Å³": 9.8, "moment_μB": 0.0}, "at_the_start": {"neighbours": {"N": {"count": 2, "shortest_Å": 2.1, "mean_Å": 2.16}, "W": {"count": 11, "shortest_Å": 2.79, "mean_Å": 3.01}}, "charge_e": 1.41, "volume_Å³": 10.4, "moment_μB": 0.0}, "at_the_top": {"neighbours": {"N": {"count": 4, "shortest_Å": 2.07, "mean_Å": 2.21}, "W": {"count": 8, "shortest_Å": 2.67, "mean_Å": 3.06}}, "charge_e": 1.55, "volume_Å³": 10.1, "moment_μB": 0.0, "atoms_near": "N -1.26 -1.55 0.54; N 1.04 -0.60 1.72; N 0.44 1.33 -1.68; N -0.58 -1.26 -2.06; W -0.81 -0.89 2.38; W -1.35 1.71 1.63; W 1.20 -0.28 -2.50; W 0.40 -2.59 -1.03; N -2.80 0.61 0.33; W -0.26 2.96 -0.93; W 2.99 -0.53 1.34; W 1.25 1.30 2.90; N -1.93 2.94 0.09"}, "moving_most_across_the_top": "the guest", "at_the_end": {"neighbours": {"N": {"count": 5, "shortest_Å": 2.06, "mean_Å": 2.12}, "W": {"count": 9, "shortest_Å": 2.87, "mean_Å": 3.06}}, "charge_e": 1.76, "volume_Å³": 8.9, "moment_μB": 0.0}, "jump_Å": 2.77, "neighbours_left_behind": 8, "other_atoms_that_moved_over_1_Å": [], "band": [[0.0, 0.0], [0.1], [0.4, 0.37], [0.1, 0.21], [0.4, 0.37], [0.5, 0.41], [0.9, 1.01], [1.6, 1.4], [2.1, 1.28], [2.7, 0.32], [2.8, 0.12]], "moved_with_spin": false, "rise_in_the_cell's_pressure_from_start_to_top_GPa": 0.72, "estimated_change_at_a_relaxed_volume_eV": {"barrier": 0.01}}}, {"hop": 4, "cell": 3, "between_sites_of": "W", "no_binding": "Beside the vacancy the guest led to an arrangement that is lower for the host's own atom too, and that gain would count as binding.", "doubts": ["Some of these results are doubtful; see the notes after them."], "barrier_eV": {"r²SCAN": 0.31, "PBEsol": 0.35, "RPBE": 0.39}, "end_over_start_eV": {"PBEsol": -0.05, "RPBE": -0.06}, "substitution_energy_eV": {"r²SCAN": -0.68, "PBEsol": -0.61, "RPBE": -0.58}, "barrier_of_the_host's_own_atom_eV": {"r²SCAN": 0.93, "PBEsol": 0.78, "RPBE": 0.89}, "vacancy's_formation_energy_with_no_guest_eV": {"PBEsol": 1.9, "RPBE": 1.42}, "log10_of_the_hop's_rate_per_s": {"100 °C": {"r²SCAN": 8.8, "PBEsol": 8.2, "RPBE": 7.6, "spread": 1.2}, "400 °C": {"r²SCAN": 10.9, "PBEsol": 10.5, "RPBE": 10.2, "spread": 0.7}}, "in_r²SCAN": {"with_no_vacancy": {"distance_from_the_site_Å": 0.1, "neighbours": {"W": {"count": 12, "shortest_Å": 2.64, "mean_Å": 2.93}}, "charge_e": 1.23, "volume_Å³": 10.3, "moment_μB": 0.0}, "at_the_start": {"neighbours": {"W": {"count": 11, "shortest_Å": 2.63, "mean_Å": 2.97}}, "charge_e": 1.21, "volume_Å³": 11.2, "moment_μB": 0.0, "atoms_near": "W -0.78 -2.49 -0.34; W 1.82 -1.76 0.80; W 1.39 2.28 -0.30; W -2.07 -0.82 1.67; W 2.53 0.04 -1.30; W 0.08 1.46 -2.52; W -1.56 2.00 1.49; W -1.02 -0.96 -2.76; W 2.51 0.93 1.76; W -0.21 0.17 3.26; N -0.22 3.10 -1.32"}, "at_the_top": {"neighbours": {"W": {"count": 9, "shortest_Å": 2.62, "mean_Å": 2.87}}, "charge_e": 1.23, "volume_Å³": 11.0, "moment_μB": 0.0, "atoms_near": "W -0.09 -2.61 -0.08; W -1.55 -0.88 1.97; W 1.81 2.03 0.20; W -1.11 1.92 1.64; W 0.59 1.43 -2.31; W -0.56 -1.02 -2.55; W 2.19 -1.32 1.21; N 0.39 3.00 -1.02; N -2.29 2.15 -0.60; W 3.01 -0.15 -1.15; W 0.29 0.25 3.44"}, "moving_most_across_the_top": "the guest", "at_the_end": {"neighbours": {"N": {"count": 2, "shortest_Å": 1.98, "mean_Å": 1.98}, "W": {"count": 10, "shortest_Å": 2.72, "mean_Å": 3.06}}, "charge_e": 1.53, "volume_Å³": 10.2, "moment_μB": 0.0}, "jump_Å": 2.41, "neighbours_left_behind": 6, "other_atoms_that_moved_over_1_Å": [], "band": [[0.0, 0.0], [0.1, 0.26], [0.6, 0.34], [1.3, -0.21], [1.9, -1.56], [2.1, -2.72], [2.0, -1.25], [2.0, -0.65], [2.1, -0.49], [2.4], [2.4, -0.29]], "band's_warnings": ["neb_end_point"], "moved_with_spin": false, "rise_in_the_cell's_pressure_from_start_to_top_GPa": -0.59, "estimated_change_at_a_relaxed_volume_eV": {"barrier": -0.02}}, "notes_on_the_results": {"doubts": ["Between its ends the band dips 2.4 eV below both, so the barrier isn't that of leaving the lowest state on the way."]}}], "run_times": ["r²SCAN relaxations and elastic bands in our DFT code, for a hop into a vacancy, 8 runs (107 atoms): 26 to 108 s each on one H200.", "searches for lower electronic states, and single points in r²SCAN, PBEsol and RPBE, in our DFT code, 15 runs (107 to 108 atoms): 32 to 134 s each on one H200.", "a search for paths on the learned potential PET-MAD-S 1.6, 4 runs (107 atoms): 528 to 1,090 s each on 4 vCPUs (AMD EPYC).", "r²SCAN relaxations in our DFT code, of a guest on the host's site, 4 runs (108 atoms): 135 to 220 s each on 8 vCPUs (AMD EPYC, Intel Xeon).", "r²SCAN relaxation of an element's crystal in our DFT code, 2 runs (1 to 2 atoms): 9 to 12 s each on 8 vCPUs (AMD EPYC).", "PBEsol relaxation of an element's crystal in our DFT code, 2 runs (1 to 2 atoms): 7 to 8 s each on 8 vCPUs (AMD EPYC).", "RPBE relaxation of an element's crystal in our DFT code, 2 runs (1 to 2 atoms): 8 s each on 8 vCPUs (AMD EPYC)."]}